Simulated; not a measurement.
{"material": "amorphous Si₅₉Sr₃₄B₇ oxynitride with 14% N", "family": "silicate glasses and oxynitrides", "design": {"base": "Si", "second": "B", "second_percent": 7, "third": "Sr", "third_percent": 34, "fourth": null, "fourth_percent": 0, "nitrogen": 14}, "nominal_atomic_percent": {"B": 2.78, "N": 8.44, "O": 51.86, "Si": 23.42, "Sr": 13.5}, "method": "One cell of this glass, which learned potentials quenched from the melt and DFT then relaxed. One cell's values scatter about the glass's. Springs kept the hot anions from pairing. So fast a quench leaves more disorder than a real glass has, and the composition may really crystallise or unmix. VASP then calculated the cells in r²SCAN+rVV10 at one k-point, without spin. A cell counts as relaxed if no force is over 0.15 eV/Å. A learned potential proposes how the ions follow a strain or a field, and directions in which it slides are pinned. That can leave one cell's modulus a fifth too high. The moduli are Voigt's averages, an upper bound. Neighbours are counted within 1.32 times the cation's usual distance to its three nearest anions, and their means are over the cations. The mean bond length averages each kind of bond's median. The formation energy is from the elements' crystals and molecules, whose runs had their own cutoff and k-meshes, with no correction. The electrons' responses are plain r²SCAN's. The spectrum is of independent electrons on a finer mesh, with the empty bands raised by HSE06's shift. Tauc's line is fitted where α is 30,000 to 200,000 per cm, and no gap is given where it ends well below the cells' lowest transitions. The index is at 633 nm, from ε∞ in a finite field, with that spectrum's dispersion.", "check_against_measurements": {"summary": "Against measurements on dense films and bulk glasses of oxides and oxynitrides, this method's mean error, and its root-mean-square error in a change, were: density 1% low and 5% (45 cases); Young's modulus 18% low and 21% (29 cases); index 1% high and 3% (34 cases); dielectric constant κ 3% low and 37% (76 cases); Tauc gap 13% low and 23% (31 cases, and 1 with no value). Over amorphous materials of all sorts, they were 1% high and 2% for 50 bond lengths, and 1% high and 13% for 53 coordination numbers. No formation energy or thermal conductivity was compared.", "properties": {"density": {"bar": "met", "least_change_taken_as_resolved": "12%"}, "Young's modulus": {"bar": "missed, with an error in a change of 21% (23% among films), against a bar of 11% and 64% for predicting no change", "least_change_taken_as_resolved": "26%"}, "refractive index": {"bar": "missed, with an error in a change of 4.1% among films, against a bar of 3.5% and 19% for predicting no change", "least_change_taken_as_resolved": "7%"}, "dielectric constant κ": {"bar": "missed, with an error in a change of 37% (45% among films), against a bar of 15% and 90% for predicting no change", "least_change_taken_as_resolved": "57%"}, "Tauc gap": {"bar": "missed, with an error in a change of 23%, against a bar of 9% and 39% for predicting no change", "least_change_taken_as_resolved": "26%"}, "mean bond length": {"bar": "missed, with an error in a change of 2.7% among films, against a bar of 2% and 22% for predicting no change", "least_change_taken_as_resolved": "4%"}, "mean coordination number": {"bar": "missed, with an error in a change of 13% (15% among films), against a bar of 10% and 69% for predicting no change", "least_change_taken_as_resolved": "17%"}}}, "atoms_in_the_cell": {"B": 3, "N": 9, "O": 53, "Si": 24, "Sr": 14}, "density_g_per_cm3": 3.147, "youngs_modulus_gpa": 63.391, "mean_coordination": 4.829, "mean_bond_length_angstrom": 2.083, "formation_energy_ev_per_atom": -2.808, "bulk_modulus_gpa": 40.856, "shear_modulus_gpa": 25.532, "failures": [], "structure_from_the_learned_potential": {"cubic_cell_side_angstrom": 11.587, "positions_angstrom": {"B": [[8.823, 9.108, 10.067], [4.099, 7.804, 4.825], [3.154, 11.356, 0.198]], "N": [[10.391, 7.468, 7.637], [9.674, 9.748, 9.182], [9.179, 0.447, 0.985], [5.999, 8.4, 11.395], [7.975, 7.847, 9.906], [10.131, 4.061, 9.643], [8.685, 9.442, 11.524], [1.316, 4.35, 10.592], [1.075, 8.7, 3.273]], "O": [[6.333, 2.808, 3.897], [9.62, 11.372, 3.706], [5.815, 5.255, 2.674], [7.18, 6.096, 6.28], [5.137, 4.559, 5.411], [4.964, 4.237, 8.529], [5.721, 9.235, 8.662], [0.977, 7.544, 5.84], [5.354, 7.19, 4.822], [6.531, 11.046, 0.32], [7.747, 10.206, 2.359], [3.072, 7.128, 4.173], [2.652, 0.333, 5.085], [2.173, 0.167, 10.959], [3.705, 5.091, 0.049], [4.544, 6.436, 7.107], [10.471, 1.277, 9.51], [3.089, 6.102, 9.262], [4.073, 10.356, 11.267], [4.555, 2.035, 5.739], [0.16, 3.748, 5.176], [1.315, 3.546, 2.226], [5.015, 9.669, 2.101], [0.942, 5.932, 3.759], [0.287, 9.883, 7.751], [0.393, 5.338, 7.21], [9.947, 8.872, 2.889], [7.688, 0.309, 7.004], [0.332, 8.354, 9.828], [4.79, 2.33, 10.4], [10.741, 3.68, 0.573], [10.421, 6.071, 5.228], [6.6, 3.068, 1.349], [9.06, 2.475, 7.73], [4.236, 11.304, 7.165], [1.85, 6.914, 11.468], [6.579, 1.968, 8.693], [7.906, 6.948, 1.219], [11.464, 10.838, 1.953], [11.544, 8.545, 0.77], [7.008, 2.92, 6.36], [2.341, 3.553, 6.528], [6.993, 4.065, 10.136], [8.144, 9.199, 4.76], [5.694, 6.598, 9.41], [3.436, 0.343, 1.404], [10.47, 4.428, 3.028], [5.193, 11.356, 4.656], [4.163, 3.181, 2.548], [0.014, 2.721, 7.619], [3.878, 8.968, 5.408], [10.942, 1.838, 2.512], [10.92, 6.195, 11.147]], "Si": [[5.738, 3.647, 2.578], [11.263, 4.583, 10.775], [1.427, 7.444, 4.262], [10.916, 8.79, 8.508], [11.44, 9.18, 2.277], [7.596, 1.843, 7.411], [4.514, 5.786, 8.589], [2.458, 5.548, 10.701], [11.265, 5.02, 4.301], [0.34, 7.468, 11.195], [5.339, 9.773, 0.571], [8.116, 10.753, 0.835], [10.261, 0.385, 2.283], [4.142, 0.417, 5.708], [10.391, 2.693, 8.736], [5.747, 3.062, 5.395], [5.638, 6.009, 5.959], [6.245, 8.136, 9.676], [0.832, 3.838, 6.751], [11.312, 6.674, 6.561], [8.847, 9.91, 3.548], [11.328, 3.375, 2.056], [7.721, 8.034, 0.093], [5.789, 3.199, 9.515]], "Sr": [[3.096, 5.413, 2.347], [7.793, 6.797, 3.72], [2.56, 9.385, 7.356], [3.056, 10.299, 3.316], [6.325, 9.842, 6.254], [10.112, 11.531, 7.355], [5.777, 0.639, 2.505], [2.846, 2.591, 0.247], [8.558, 2.658, 11.403], [2.387, 2.602, 4.364], [11.372, 11.046, 10.802], [8.546, 5.739, 8.409], [6.091, 5.493, 0.254], [5.092, 0.079, 9.36]]}}, "structure_relaxed_by_dft": {"cubic_cell_side_angstrom": 11.532, "positions_angstrom": {"B": [[8.785, 9.083, 9.99], [4.084, 7.79, 4.791], [3.14, 11.284, 0.195]], "N": [[10.314, 7.447, 7.618], [9.628, 9.747, 9.119], [9.106, 0.447, 1.015], [5.969, 8.316, 11.34], [7.932, 7.816, 9.819], [10.072, 4.05, 9.604], [8.665, 9.393, 11.462], [1.299, 4.334, 10.555], [1.086, 8.673, 3.299]], "O": [[6.308, 2.809, 3.849], [9.556, 11.312, 3.722], [5.786, 5.264, 2.626], [7.147, 6.078, 6.262], [5.116, 4.563, 5.352], [4.895, 4.201, 8.452], [5.634, 9.178, 8.619], [0.999, 7.48, 5.856], [5.359, 7.209, 4.785], [6.481, 10.954, 0.325], [7.699, 10.115, 2.36], [3.072, 7.067, 4.167], [2.643, 0.434, 5.015], [2.158, 0.159, 10.903], [3.722, 5.071, 11.512], [4.49, 6.429, 7.04], [10.431, 1.269, 9.522], [3.026, 6.097, 9.17], [4.029, 10.252, 11.217], [4.578, 2.05, 5.758], [0.194, 3.73, 5.189], [1.31, 3.555, 2.218], [4.963, 9.548, 2.113], [0.929, 5.904, 3.744], [0.324, 9.833, 7.711], [0.365, 5.305, 7.24], [9.899, 8.809, 2.9], [7.673, 0.298, 6.894], [0.316, 8.329, 9.798], [4.768, 2.303, 10.347], [10.672, 3.656, 0.583], [10.367, 6.033, 5.24], [6.581, 3.068, 1.308], [9.023, 2.426, 7.726], [4.181, 11.244, 7.124], [1.854, 6.889, 11.421], [6.491, 1.925, 8.571], [7.912, 6.875, 1.173], [11.41, 10.792, 1.98], [11.501, 8.516, 0.792], [7.044, 2.948, 6.289], [2.377, 3.585, 6.564], [6.97, 4.019, 10.011], [8.097, 9.122, 4.767], [5.642, 6.543, 9.343], [3.454, 0.341, 1.389], [10.404, 4.396, 3.048], [5.168, 11.327, 4.624], [4.135, 3.194, 2.498], [0.032, 2.683, 7.609], [3.831, 8.948, 5.378], [10.888, 1.83, 2.533], [10.857, 6.174, 11.126]], "Si": [[5.709, 3.652, 2.534], [11.195, 4.565, 10.743], [1.431, 7.401, 4.272], [10.863, 8.768, 8.466], [11.393, 9.133, 2.302], [7.567, 1.824, 7.334], [4.454, 5.752, 8.512], [2.44, 5.528, 10.621], [11.211, 4.99, 4.312], [0.336, 7.442, 11.161], [5.296, 9.674, 0.582], [8.072, 10.679, 0.842], [10.197, 0.386, 2.301], [4.117, 0.446, 5.681], [10.352, 2.671, 8.724], [5.751, 3.074, 5.357], [5.61, 6.011, 5.911], [6.203, 8.077, 9.617], [0.854, 3.823, 6.774], [11.253, 6.642, 6.568], [8.796, 9.843, 3.559], [11.266, 3.361, 2.065], [7.702, 7.981, 0.069], [5.742, 3.162, 9.419]], "Sr": [[3.076, 5.456, 2.262], [7.752, 6.763, 3.662], [2.611, 9.24, 7.424], [3.016, 10.303, 3.303], [6.281, 9.793, 6.209], [10.104, 11.48, 7.288], [5.775, 0.644, 2.483], [2.824, 2.577, 0.243], [8.513, 2.619, 11.321], [2.436, 2.701, 4.36], [11.31, 10.967, 10.782], [8.506, 5.691, 8.346], [6.099, 5.439, 0.203], [5.01, 0.064, 9.319]]}}, "run_times": ["melt and quench on the learned potential PET-MAD-S 1.6 (with VASP's single points, to correct its pressure), 6 runs (96 to 103 atoms): 2,981 to 6,020 s each on 4 vCPUs (AMD EPYC, Intel Xeon).", "r²SCAN+rVV10 relaxation in VASP, 6 runs (96 to 103 atoms): 315 to 2,071 s each on 16 vCPUs (AMD EPYC, Intel Xeon).", "r²SCAN response to a field in VASP, 4 runs (101 to 103 atoms): 1,260 to 1,523 s each on 16 vCPUs (AMD EPYC).", "r²SCAN+rVV10 force constants in VASP, 4 runs (101 to 103 atoms): 584 to 952 s each on 16 vCPUs (AMD EPYC, Intel Xeon).", "r²SCAN+rVV10 elastic constants in VASP, with no result: 1,015 s on 16 vCPUs (AMD EPYC).", "HSE06 levels in VASP, 4 runs (101 to 103 atoms): 232 to 309 s each on 16 vCPUs (AMD EPYC).", "r²SCAN optical spectrum in VASP, 4 runs (101 to 103 atoms): 386 to 692 s each on 16 vCPUs (AMD EPYC, Intel Xeon).", "r²SCAN+rVV10 elastic constants in VASP, 5 runs (96 to 103 atoms): 659 to 1,280 s each on 16 vCPUs (AMD EPYC, Intel Xeon)."]}